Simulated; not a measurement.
{"formula": "Mg2IrH5", "space_group": "I4mm", "property": "Bader charges", "method": {"name": "r²SCAN, with Bader's analysis of the density", "program": "our DFT code", "known_error": "In our tests on over 100 crystals, our DFT code's and VASP's mean charges of an element differed by 0.01 e in the median, and by about 0.3 e at most, in perchlorates, where our DFT code's match a calculation with all the electrons."}, "notes": ["A Bader charge is not an oxidation state: in a salt it's usually smaller, and in an alloy it also counts how the atoms share the space.", "Our own script averages the atoms' charges, and gives any maximum of the density on a bond between two like atoms of a non-metal or metalloid to those atoms.", "The values leave out spin–orbit coupling."], "values": {"mean_charges_e": {"Mg": 1.68, "Ir": -1.23, "H": -0.43}, "mean_basin_volumes_Å3": {"Mg": 5.9, "Ir": 26.4, "H": 6.9}}, "structure": {"cell": {"a": 4.562, "c": 6.97}, "sites": [["Mg", "4b", 0, 0.5, 0], ["Ir", "2a", 0, 0, 0.2481], ["H", "2a", 0, 0, 0.0083], ["H", "8c", 0.2448, 0.2448, 0.7615]], "relaxed_in": "r²SCAN", "starting_structure": "a calculated one from the Alexandria database"}, "ground_state": {"method": "r²SCAN", "program": "our DFT code", "energy_above_hull_meV_per_atom": 0, "magnetic_order": "none"}, "notes_on_the_results": {"notes": ["The remaining notes are on the crystal's structure and ground state.", "At its size, the gap in r²SCAN is typically 20 to 40% too narrow, by our tests, and can be under half the real one."]}, "run_times": {"this_property": ["Our DFT code, r²SCAN single point with Bader charges (8 atoms, 8×8×8 k-mesh): 13 s on 4 vCPUs (Intel Xeon)."]}}